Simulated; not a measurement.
{"formula": "MgPd4Ag", "space_group": "C2/m", "property": "orbital make-up of the electronic states", "method": {"name": "r²SCAN, with Löwdin's projections of the states", "program": "our DFT code", "known_error": "In our tests on 61 crystals, our DFT code and VASP agreed within 0.05 eV on a centre and 1 point on a share nine times in ten, but another choice of orbitals often changes a share by 10 to 60% of itself, and typically moves a centre by 0.1 eV, or by 0.3 for an early metal's d and 0.7 for a metal's p."}, "notes": ["Our DFT code projects the states on free atoms' orbitals, made orthogonal by Löwdin's method, and our own script averages over energy, so counts and shares are approximate.", "A shell's centre is the mean energy of the middle 80% of its filled states, over all its element's atoms, and its marks are the means around their 10% and 90% points. Its count includes its share of the bonds, so a formally empty shell has one too.", "Energies are from the Fermi level, and states are counted down to −12 eV. A shell may have gaps between its marks, so its centre is a mean and needn't be a level. Weight in a distant band can pull a mark far out, and the centre too.", "Densities of states are of both spins, and are converged to about 5%, except beside narrow peaks and in dips. Those at the Fermi level are averaged over about 0.1 eV, so beside a steep edge they take in its tail.", "The rest of the states lies in shells that aren't named, such as most elements' outer s, or in no orbital, as between the atoms. Most metals' empty p shells aren't projected on, so their neighbours' counts and shares take in part of that weight."], "values": {"filled_shells": {"Pd 4d": {"electrons_per_atom": 9.5, "centre_eV": -2.18, "lower_mark_eV": -4.2, "upper_mark_eV": -0.6}, "Ag 4d": {"electrons_per_atom": 9.8, "centre_eV": -4.6, "lower_mark_eV": -5.2, "upper_mark_eV": -2.3}}, "states_at_the_fermi_level_per_eV_per_atom": 0.45, "mean_states_per_eV_per_atom_in_ranges_from_the_fermi_level": {"−1.5 to 0 eV": 1.63, "−0.3 to 0 eV": 0.68, "0 to 0.3 eV": 0.31, "0 to 1.5 eV": 0.29}, "shares_at_the_fermi_level_percent": {"Pd 4d": 71, "Ag 4d": 3, "the rest": 26}, "states_at_the_fermi_level_per_eV_per_atom_of_its_element": {"Pd 4d": 0.48, "Ag 4d": 0.073}}, "structure": {"cell": {"a": 7.446, "b": 4.601, "c": 5.494, "beta": 95.63}, "sites": [["Mg", "2a", 0, 0, 0], ["Pd", "4i", 0.3325, 0, 0.8443], ["Pd", "4i", 0.3337, 0, 0.3412], ["Ag", "2c", 0, 0, 0.5]], "relaxed_in": "r²SCAN", "starting_structure": "a calculated one from the Alexandria database"}, "ground_state": {"method": "r²SCAN", "program": "our DFT code", "energy_above_hull_meV_per_atom": 79, "magnetic_order": "none"}, "notes_on_the_results": {"notes": ["Within 1.5 eV of the Fermi level the density of states, per eV and atom and averaged over about 0.1 eV, is highest (2.47) at −0.70 eV. Within 1.5 eV of the Fermi level it is lowest (0.27) at +0.90 eV."]}, "run_times": {"this_property": ["Our DFT code, r²SCAN single point with density of states (6 atoms, 567 k-points, 3,468-point k-mesh for the density of states): 22 s on 16 vCPUs (Intel Xeon)."]}}